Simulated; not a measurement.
{"formula": "SiC", "crystal": "3C-SiC", "space_group": "F-43m", "property": "how much a point defect lowers the lattice thermal conductivity", "of": {"defect": "F between the atoms", "charge": 1, "unpaired_electrons": 0, "masses_amu": {"F": 19.0}, "1e20_per_cm3_as_percent_of_the_atoms": 0.1}, "series": ["Defects between the atoms in 3C-SiC, at a charge of +1, as scatterers of heat", "F between the atoms in 3C-SiC, at each charge, as a scatterer of heat", "F between the atoms in different crystals, at a charge of +1, as a scatterer of heat"], "method": {"programs": "VASP 6.6.1 for the forces, phono3py 4.13 for three-phonon scattering and the Boltzmann equation, FourPhonon 1.3 for four-phonon scattering, and our own scripts for the sum over the three lowest branches, isotope scattering (by Tamura's formula), relaxations, force constants and T-matrix", "steps": ["The defect's spin and starting structure were taken from a separate search of ours in VASP, among several structures. By that search's energies in r²SCAN, set against HSE06's band edges, this is its stable charge for Fermi levels from 0 to 1.15 eV above the valence-band top, in a gap of 2.23 eV.", "It was relaxed in r²SCAN in supercells of 64 and 216 sites, and from r²SCAN's structure in HSE06 and in PBEsol in 64, each at that method's own lattice constants, in a uniform background charge. Since one k-point can distort a defect in the small supercell, r²SCAN relaxed it there with 4 symmetric ones, and the force that one alone then leaves was taken out of the other two methods' relaxations. Its distances and stretching constants are given for the large supercell in r²SCAN, and for the small one in the other two.", "In each of those, force constants were calculated for the guest and its first neighbours, and for any far-moved or spin-bearing atoms and their neighbours, by moves of ±0.02 Å, with symmetry used for equivalent atoms. In r²SCAN's small supercell that was done for the nearest 17 atoms, out to about the second neighbours, and every method takes the outer ones' part from there. HSE06 and PBEsol take the change from the small supercell to the large one from r²SCAN. Further out, to about 8 Å, the change in the force constants comes from the defect's strain and the pure crystal's third-order constants.", "Each phonon's rate of scattering is the T-matrix's, which holds to all orders for one defect in an endless crystal (after Mingo and others, 2010). It's averaged over the defect's orientations, multiplied by the concentration, and added to the phonon's other rates. A rate that is given for a frequency is a weighted mean over the phonons within about 12% of it, each scaled to it as the fourth power (or within about 20% and as the square, for the pure crystal's). So near a sharp resonance it can be far from the rate at that very frequency. Mass and bonds interfere, so their separate parts don't add up to the whole. A resonance here is a frequency at which one scattering channel's phase shift rises through an odd multiple of π/2, where that channel scatters as strongly as it can. It may be sharp or very broad, and is counted only if the shift goes on by at least 0.1π before it falls back. The shifts are found with the crystal's spectrum smoothed over about 0.2% of its highest frequency, so a resonance that needs a sharper feature of that spectrum, such as a flat band's edge, isn't counted. In 200 tests on coarser grids of frequencies and wavevectors, 96% gave the same result within 3%. In the others the lowest resonance moved by up to 60%, or was found on only one grid.", "The pure crystal was relaxed in each method, at 0 K and with no thermal expansion. HSE06's was relaxed in r²SCAN with the hybrid's change in the forces and stress added, as found in a supercell of 64 atoms.", "Its harmonic force constants come from moving each atom by ±0.02 Å, in r²SCAN in a supercell of 216 atoms. HSE06's and PBEsol's are those, plus the method's own difference from r²SCAN in 64 atoms. Each supercell has one k-point, away from Γ, and a cutoff of 420 eV. The dipoles' long-range part has VASP's Born charges in PBEsol, and the electronic permittivity in r²SCAN from our DFT code. It's multiplied by 1.02 in HSE06 and 0.92 in PBEsol, as fitted to their distant force constants.", "Its third- and fourth-order constants were fitted to the forces in small, randomly shaken supercells, in r²SCAN and in PBEsol. HSE06 has no fit of its own. It takes r²SCAN's, with the third order multiplied by 1.02, the ratio of the two methods' cubic forces in one shaken supercell.", "The conductivity is the lattice's alone, with three-phonon, four-phonon and natural isotope scattering, and is a mean over directions unless one is named. Relaxation times were summed over a mesh of 29,791 wavevectors, except in the three lowest branches, which our own script summed over 6,000 distinct ones that crowd towards Γ. There the three- and four-phonon rates are interpolated, with the three-phonon ones near Γ calculated on meshes two and four times as fine. For longer waves than were calculated, both are taken to fall as the square of the frequency. What the full solution of the Boltzmann equation adds to the relaxation times' result was taken from a mesh of 9,261 wavevectors, and the tunnelling between branches was added."], "known_error": "This method missed our pass mark against measurements at 300 K. For 11 impurities that give few free carriers, r²SCAN's added thermal resistivity is typically off by a factor of 1.6, either way, where the mark was 1.5. The worst three are off by 2.5 to 3, and the conductivity itself typically by 22%. Of 21 pairs of their samples that differ clearly, 15 are in the right order. A twelfth impurity gave no result. No interstitial is in that check. It's much worse for dopants that give free carriers. For five in Si, 3C-SiC and GaN, the measured added resistivity is typically four times r²SCAN's, and can be far more, probably because the carriers' own scattering is left out. So these values aren't those of a crystal with that many free carriers. The change in the force constants is cut off beyond the nearest atoms, in every method alike. Against r²SCAN's own forces for a frozen sound wave, on ten dopants, that put the bonds' part of the scattering off by about 10% in the middle of the acoustic band, and by a typical factor of 1.5 (2.7 at worst) at the lowest frequencies tested, either way. Against published calculations of 12 defects, r²SCAN's added resistivity is within 40% for nine. For three shallow dopants it's about two to four times smaller than theirs, which we haven't explained."}, "results": {"r²SCAN": {"mean_conductivity_at_300_K_without_free_carriers_W_per_m_K": {"pure": 477, "1e17 per cm³": 476, "1e18 per cm³": 469, "1e19 per cm³": 426, "1e20 per cm³": 280, "1e21 per cm³": 118}, "defects_per_cm3_that_lower_it_by": {"a tenth": 9.1e+18, "half": 1.7e+20}, "with_1e20_defects_per_cm3": {"fall_at_300_K_percent": 41, "added_thermal_resistivity_at_300_K_m_K_per_kW": 1.5, "conductivity_at_300_K_with_part_of_the_scattering_W_per_m_K": {"the change of the bonds alone, as if the guest had no mass": 294}, "other_conductivities_W_per_m_K": {"at 200 K": {"pure": 921, "with_defects": 426}, "at 400 K": {"pure": 317, "with_defects": 210}, "at 600 K": {"pure": 190, "with_defects": 142}, "with boundaries that limit free paths to 20 nm, at 300 K": {"pure": 37.9, "with_defects": 33.0}, "with boundaries that limit free paths to 100 nm, at 300 K": {"pure": 115, "with_defects": 81.4}, "with boundaries that limit free paths to 1000 nm, at 300 K": {"pure": 282, "with_defects": 156}}, "below_which_half_of_the_heat_is_carried_by_relaxation_times_at_300_K": {"frequency_THz": {"pure": 5.7}, "free_path_nm": {"pure": 470}}, "mean_scattering_rates_of_phonons_at_300_K_per_ns": {"2 THz": {"by_the_defects": 0.24, "by_their_bonds_alone": 0.036, "in_the_pure_crystal": 1.9}, "3 THz": {"by_the_defects": 2.1, "by_their_bonds_alone": 0.24, "in_the_pure_crystal": 9.2}, "4 THz": {"by_the_defects": 2.6, "by_their_bonds_alone": 1.3, "in_the_pure_crystal": 8.1}, "6 THz": {"by_the_defects": 86, "by_their_bonds_alone": 85, "in_the_pure_crystal": 25}, "8 THz": {"by_the_defects": 55, "by_their_bonds_alone": 90, "in_the_pure_crystal": 28}, "12 THz": {"by_the_defects": 54, "by_their_bonds_alone": 55, "in_the_pure_crystal": 100}}}, "lowest_resonance": {"frequency_THz": 2.5}, "the_guest's_neighbours": [{"to": "1 C", "distance_Å": 1.52, "stretching_constant_eV_per_Å2": 8.6}, {"to": "1 Si", "distance_Å": 1.64, "stretching_constant_eV_per_Å2": 17.7}, {"to": "1 C", "distance_Å": 2.32, "stretching_constant_eV_per_Å2": 6.9}, {"to": "2 Si", "distance_Å": 2.39, "stretching_constant_eV_per_Å2": 3.3}], "principal_stiffnesses_against_moving_that_atom_alone_eV_per_Å2": {"F": [1.7, 6.3, 42.9]}}, "HSE06": {"mean_conductivity_at_300_K_without_free_carriers_W_per_m_K": {"pure": 517, "1e17 per cm³": 516, "1e18 per cm³": 507, "1e19 per cm³": 453, "1e20 per cm³": 288, "1e21 per cm³": 116}, "defects_per_cm3_that_lower_it_by": {"a tenth": 7.4e+18, "half": 1.4e+20}, "with_1e20_defects_per_cm3": {"fall_at_300_K_percent": 44, "added_thermal_resistivity_at_300_K_m_K_per_kW": 1.5, "conductivity_at_300_K_with_part_of_the_scattering_W_per_m_K": {"the change of the bonds alone, as if the guest had no mass": 297}, "other_conductivities_W_per_m_K": {"at 200 K": {"pure": 986, "with_defects": 433}, "at 400 K": {"pure": 344, "with_defects": 218}, "at 600 K": {"pure": 207, "with_defects": 149}, "with boundaries that limit free paths to 20 nm, at 300 K": {"pure": 39.1, "with_defects": 34.0}, "with boundaries that limit free paths to 100 nm, at 300 K": {"pure": 121, "with_defects": 85.0}, "with boundaries that limit free paths to 1000 nm, at 300 K": {"pure": 305, "with_defects": 164}}, "below_which_half_of_the_heat_is_carried_by_relaxation_times_at_300_K": {"frequency_THz": {"pure": 5.8}, "free_path_nm": {"pure": 510}}, "mean_scattering_rates_of_phonons_at_300_K_per_ns": {"2 THz": {"by_the_defects": 1.6, "by_their_bonds_alone": 0.039, "in_the_pure_crystal": 1.9}, "3 THz": {"by_the_defects": 0.89, "by_their_bonds_alone": 0.29, "in_the_pure_crystal": 8.5}, "4 THz": {"by_the_defects": 2.6, "by_their_bonds_alone": 2.1, "in_the_pure_crystal": 7.4}, "6 THz": {"by_the_defects": 71, "by_their_bonds_alone": 110, "in_the_pure_crystal": 22}, "8 THz": {"by_the_defects": 56, "by_their_bonds_alone": 87, "in_the_pure_crystal": 28}, "12 THz": {"by_the_defects": 56, "by_their_bonds_alone": 55, "in_the_pure_crystal": 91}}}, "lowest_resonance": {"frequency_THz": 2.3}, "the_guest's_neighbours": [{"to": "1 C", "distance_Å": 1.48, "stretching_constant_eV_per_Å2": 12.2}, {"to": "1 Si", "distance_Å": 1.64, "stretching_constant_eV_per_Å2": 17.9}, {"to": "1 C", "distance_Å": 2.29, "stretching_constant_eV_per_Å2": 7.2}, {"to": "2 Si", "distance_Å": 2.37, "stretching_constant_eV_per_Å2": 3.4}], "principal_stiffnesses_against_moving_that_atom_alone_eV_per_Å2": {"F": [1.6, 6.3, 45.5]}}, "PBEsol": {"mean_conductivity_at_300_K_without_free_carriers_W_per_m_K": {"pure": 463, "1e17 per cm³": 462, "1e18 per cm³": 456, "1e19 per cm³": 411, "1e20 per cm³": 263, "1e21 per cm³": 111}, "defects_per_cm3_that_lower_it_by": {"a tenth": 8.7e+18, "half": 1.5e+20}, "with_1e20_defects_per_cm3": {"fall_at_300_K_percent": 43, "added_thermal_resistivity_at_300_K_m_K_per_kW": 1.6, "conductivity_at_300_K_with_part_of_the_scattering_W_per_m_K": {"the change of the bonds alone, as if the guest had no mass": 293}, "other_conductivities_W_per_m_K": {"at 200 K": {"pure": 892, "with_defects": 399}, "at 400 K": {"pure": 306, "with_defects": 197}, "at 600 K": {"pure": 182, "with_defects": 134}, "with boundaries that limit free paths to 20 nm, at 300 K": {"pure": 37.5, "with_defects": 32.2}, "with boundaries that limit free paths to 100 nm, at 300 K": {"pure": 113, "with_defects": 78.1}, "with boundaries that limit free paths to 1000 nm, at 300 K": {"pure": 279, "with_defects": 149}}, "below_which_half_of_the_heat_is_carried_by_relaxation_times_at_300_K": {"frequency_THz": {"pure": 5.5}, "free_path_nm": {"pure": 510}}, "mean_scattering_rates_of_phonons_at_300_K_per_ns": {"2 THz": {"by_the_defects": 0.17, "by_their_bonds_alone": 0.039, "in_the_pure_crystal": 2.6}, "3 THz": {"by_the_defects": 69, "by_their_bonds_alone": 0.27, "in_the_pure_crystal": 8.7}, "4 THz": {"by_the_defects": 3.2, "by_their_bonds_alone": 1.4, "in_the_pure_crystal": 7.2}, "6 THz": {"by_the_defects": 86, "by_their_bonds_alone": 60, "in_the_pure_crystal": 25}, "8 THz": {"by_the_defects": 72, "by_their_bonds_alone": 89, "in_the_pure_crystal": 32}, "12 THz": {"by_the_defects": 44, "by_their_bonds_alone": 45, "in_the_pure_crystal": 100}}}, "lowest_resonance": {"frequency_THz": 2.8}, "the_guest's_neighbours": [{"to": "1 C", "distance_Å": 1.51, "stretching_constant_eV_per_Å2": 9.1}, {"to": "1 Si", "distance_Å": 1.66, "stretching_constant_eV_per_Å2": 15.8}, {"to": "1 C", "distance_Å": 2.28, "stretching_constant_eV_per_Å2": 6.7}, {"to": "2 Si", "distance_Å": 2.37, "stretching_constant_eV_per_Å2": 3.5}], "principal_stiffnesses_against_moving_that_atom_alone_eV_per_Å2": {"F": [1.7, 6.5, 38.5]}}}, "agreement": "At 300 K, 1e20 of these defects per cm³ lower the mean conductivity by 41% in r²SCAN, 44% in HSE06 and 43% in PBEsol. So the methods agree closely on the added resistivity, whose largest value is 1.11 times the smallest. The lowest resonance is at 2.5 THz in r²SCAN, 2.3 THz in HSE06 and 2.8 THz in PBEsol.", "structure": {"host": {"cell_in_Å": {"r²SCAN": {"a": 4.354}, "HSE06": {"a": 4.344}, "PBEsol": {"a": 4.358}}, "sites_in_r²SCAN": [["Si", "4a", 0.0, 0.0, 0.0], ["C", "4c", 0.25, 0.25, 0.25]], "starting_structure": "a measured one from the Crystallography Open Database"}, "the_guest's_place_in_r²SCAN_as_fractions_of_the_cell": [0.905, 0.095, 0.789], "nearby_atoms_in_r²SCAN_in_Å_from_the_guest_with_x_along_a_and_y_in_the_plane_of_a_and_b": [["F", 0.0, 0.0, 0.0], ["C", -1.02, 1.02, -0.49], ["Si", 0.75, -0.75, 1.25], ["C", 1.63, -1.64, -0.11], ["Si", -1.91, -0.38, -1.39], ["Si", 0.38, 1.91, -1.39], ["C", 1.56, 0.64, 2.08], ["C", -0.65, -1.56, 2.08], ["Si", -1.86, 1.86, 0.94], ["C", -0.68, -1.48, -2.32], ["C", 1.48, 0.68, -2.32], ["Si", 0.43, -2.6, -1.23], ["Si", 2.6, -0.43, -1.23], ["C", 1.48, 2.84, -0.17], ["C", -2.84, -1.48, -0.17], ["Si", 2.59, 1.75, 0.91], ["Si", -1.75, -2.59, 0.91]]}, "notes": {"on all the methods": ["These values are for this defect alone, spread at random, with no clusters or precipitates. The higher concentrations may be far more than the crystal can dissolve.", "A charged defect comes with free carriers or with other defects that balance its charge, and their own scattering is left out, as is any heat that carriers conduct. For a shallow dopant, the free carriers can scatter more than the dopant does.", "The charge's pull on the ions is included only within the supercell. In 16 tests in r²SCAN, carrying it on to 11 Å by Coulomb's law typically raised the added resistivity by about 10% (from −4 to +21%), so it's probably a little low here, unless other charges screen that pull. The rates at the lowest frequencies typically rose by half, and at most nearly threefold, while some others fell. In 56 more tests it moved the lowest resonance by over 10% in about a tenth, and at most by a factor of two.", "Spin–orbit coupling is left out.", "In r²SCAN, the added resistivity at 1e20 per cm³ changes by 4.1% without the finest mesh of wavevectors, by relaxation times, and by 0.4% if the second neighbours' own force constants come from the strain alone.", "In the small supercell, one k-point leaves a force of up to 0.12 eV/Å in r²SCAN on the structure that was relaxed with several. So the defect feels its periodic images strongly there, and the other methods' differences from r²SCAN are less sure.", "The pure crystal's own force constants and scattering rates were calculated once beforehand, in 93 core-hours, which the runs below leave out.", "VASP prints its BRMIX warning once in a charged cell's first, rough run, since that starts from neutral atoms' density. That one is harmless."], "on r²SCAN": ["The guest is held so loosely that it would move by 0.21 Å (root mean square) along its softest direction at 300 K, against 0.04 Å in the pure crystal. Harmonic force constants describe that poorly, so these values are rough."], "on HSE06": ["The guest is held so loosely that it would move by 0.24 Å (root mean square) along its softest direction at 300 K, against 0.04 Å in the pure crystal. Harmonic force constants describe that poorly, so these values are rough."], "on PBEsol": ["The guest is held so loosely that it would move by 0.19 Å (root mean square) along its softest direction at 300 K, against 0.05 Å in the pure crystal. Harmonic force constants describe that poorly, so these values are rough.", "Left free, it lost some of the symmetry of r²SCAN's structure in the small supercell, but gained under 1 meV by that. The single k-point lacks that symmetry too and is the likely cause, so it was relaxed again with the symmetry held, and that is the structure used."]}, "run_times": ["r²SCAN relaxation in VASP, 2 runs (65 to 217 atoms): 311 to 977 s each on 32 vCPUs (AMD EPYC).", "r²SCAN relaxation in VASP (65 atoms): 47 s on 16 vCPUs (AMD EPYC).", "r²SCAN force constants in VASP (65 atoms): 1,190 s on 16 vCPUs (AMD EPYC).", "the change in the force constants, and the supercell's stability, 4 runs: 2 s each on 4 vCPUs (AMD EPYC, Intel Xeon).", "r²SCAN force constants in VASP, 7 runs (217 atoms): 757 to 1,256 s each on 32 vCPUs (AMD EPYC, Intel Xeon).", "the T-matrix, and the Boltzmann equation in phono3py, 3 runs: 285 to 321 s each on 16 vCPUs (AMD EPYC, Intel Xeon).", "the scattering's phase shifts, for any resonances, 3 runs: 64 to 71 s each on 16 vCPUs (AMD EPYC, Intel Xeon).", "HSE06 relaxation in VASP (65 atoms): 211 s on 16 vCPUs (AMD EPYC).", "HSE06 force constants in VASP (65 atoms): 1,374 s on 16 vCPUs (Intel Xeon).", "PBEsol relaxation in VASP, 2 runs (65 atoms): 56 to 62 s each on 16 vCPUs (AMD EPYC, Intel Xeon).", "PBEsol force constants in VASP (65 atoms): 354 s on 16 vCPUs (Intel Xeon)."]}